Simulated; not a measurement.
{"formula": "HfZrAg4", "space_group": "P4/mmm", "property": "magnetic moments under pressure", "method": {"name": "r²SCAN, from cells of slightly less and more volume with the shape and atoms relaxed, at 0 K", "program": "dft", "known_error": "In our tests of r²SCAN on three strongly magnetic metals, the net moment's fall with pressure was within 12% of the measured one in two of them, but three times too small in YFe₂, and in 29 crystals whose d ln m/d ln V was 1 or more, another meta-GGA found no magnetic order in half, and typically differed by a factor of two in the rest."}, "notes": ["The values leave out spin–orbit coupling."], "caution": "Some of these results are doubtful; see the notes after them.", "structure": {"cell": {"a": 3.519, "c": 9.035}, "sites": [["Hf", "1a", 0, 0, 0], ["Zr", "1d", 0.5, 0.5, 0.5], ["Ag", "2g", 0, 0, 0.3247], ["Ag", "2h", 0.5, 0.5, 0.1689]], "relaxed_in": "r²SCAN", "starting_structure": "a calculated one from the Open Quantum Materials Database"}, "values": {"log_moment_slope_with_log_volume": 0.88, "hydrostatic_bulk_modulus_GPa": 124}, "ground_state": {"method": "r²SCAN", "program": "dft", "energy_above_hull_meV_per_atom": 62, "magnetic_order": "ferrimagnetic", "kind_of_order_is_decided_in_this_method": false}, "notes_on_the_results": {"notes": ["With 2% less and more volume (steps of 0.02 in ln V), and the shape and atoms relaxed, in the same magnetic order, the pressure changes by +2.61 and −2.37 GPa, which is a bulk modulus of 124 GPa. Each 1% of volume changes a by 0.34% and c by 0.32%.", "The integral of the spin density's size, which is 0.20 μB per atom, changes by −1.69% when squeezed and by +1.81% when stretched, so d ln m/d ln V is 0.88. The net moment changes by −0.007 and +0.008 μB per formula unit.", "In this method a strain lowers the structure's energy, so it is mechanically unstable, and these results are for it with its symmetry kept.", "The remaining notes are on the crystal's structure and ground state.", "The magnetic order is undecided, since the lowest states are too close to rank with confidence. DFT often gives a metal weak moments that the real one lacks, so this one's may not be real."]}, "run_times": {"this_property": ["r²SCAN relaxation in a fixed cell, 7 runs (6 atoms, 768 k-points, spin-polarised): from 8 s (2 steps) to 21 s (1 step) on 16 vCPUs, summing to 1.9 min."]}}